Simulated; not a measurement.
{"formula": "Y8PtAs3Se4", "space_group": "R-3m", "property": "relaxed structure and formation energy", "method": {"name": "r²SCAN", "program": "dft", "known_error": "On compounds other than oxides and halides in our tests, it missed measured formation enthalpies by 0.06 eV per atom and volumes by 1.6% on average. Its competing phases and elements may have used any of our builds. Put on one zero, their energies agreed within 0.13 meV per atom in nine of ten, but about one magnetic run in fifty ended in another state."}, "notes": ["A learned potential took the relaxation's first steps, and DFT finished it. No distortion of lower symmetry was looked for, except any that an order of spins or orbitals brings, so the crystal may be unstable against one.", "The values with spin–orbit coupling rest on a further run, with no atom moved and the spins started along c. All the others leave it out.", "The hull is built from a list of measured and predicted phases of these elements, in the same method. Most of those were relaxed by a learned potential and then loosely by DFT, which in a few left the potential's cell as it was.", "In our tests the cohesive energies of 22 transition metals missed by 0.4 eV per atom on average, and a compound carries its elements' errors in proportion.", "The states at the Fermi level are averaged over about 0.1 eV.", "A label such as Y1 counts that element's sites, in the structure's order.", "Our list of phases has no other structure of this formula, so none was compared."], "caution": "Some of these results are doubtful; see the notes after them.", "structure": {"cell": {"a": 8.18, "c": 20.275}, "sites": [["Y", "6c", 0, 0, 0.2544], ["Y", "18h", 0.1638, 0.8362, 0.079], ["Pt", "3a", 0, 0, 0], ["As", "9e", 0.5, 0, 0], ["Se", "3b", 0, 0, 0.5], ["Se", "9d", 0.5, 0, 0.5]], "relaxed_in": "r²SCAN", "before_relaxation": {"source": "a calculated one from the Alexandria database", "space_group": "R-3m", "cell": {"a": 8.213, "c": 20.275}, "sites": [["Y", "6c", 0, 0, 0.2541], ["Y", "18h", 0.1649, 0.8351, 0.0793], ["Pt", "3a", 0, 0, 0], ["As", "9e", 0.5, 0, 0], ["Se", "3b", 0, 0, 0.5], ["Se", "9d", 0.5, 0, 0.5]]}}, "values": {"formation_energy_eV_per_atom": -1.885, "energy_above_hull_meV_per_atom": 31, "cohesive_energy_eV_per_atom": 5.47, "band_gap_eV": 0.0, "states_at_fermi_level_per_eV_per_atom": 0.51, "unenhanced_sommerfeld_coefficient_mJ_per_K2_per_mol_of_atoms": 1.21, "density_g_per_cm3": 6.14, "volume_Å3_per_atom": 24.48, "magnetic_order": "ferromagnetic", "kind_of_order_is_decided_in_this_method": false, "net_moment_μB_per_formula_unit": 0.69, "formation_energy_with_spin_orbit_eV_per_atom": -1.885, "band_gap_with_spin_orbit_eV": 0.0, "dimensions_of_bonding": 3, "is_polar": false, "nearest_neighbours_Å": {"Y–Pt": 2.82, "Y–As": 2.85, "Y–Se": 2.94}, "neighbours": {"Y1": "3 As at 2.85 Å and 3 Se at 2.96 Å [YAs₃Se₃ octahedron]", "Y2": "1 Pt at 2.82 Å, 2 As at 2.87 Å and 3 Se (2 at 2.94 and 1 at 2.99 Å)", "Pt": "6 Y at 2.82 Å [octahedron]", "As": "6 Y (2 at 2.85 and 4 at 2.87 Å)", "Se1": "6 Y at 2.99 Å", "Se2": "6 Y (4 at 2.94 and 2 at 2.96 Å)"}, "shortest_distances_of_other_pairs_Å": {"Y–Y": 3.96}, "lowest_mixture_of_other_formulas": [{"formula": "Y2AsSe", "space_group": "R-3m", "share_of_atoms": 0.75, "formation_energy_eV_per_atom": -1.984, "structure_is_by_analogy": true}, {"formula": "Y6PtSe5", "space_group": "C2/m", "share_of_atoms": 0.15, "formation_energy_eV_per_atom": -1.953, "structure_is_from": "Alexandria"}, {"formula": "YPt", "space_group": "Pnma", "share_of_atoms": 0.1, "formation_energy_eV_per_atom": -1.351, "structure_is_from": "the Materials Project"}], "energy_above_that_mixture_meV_per_atom": 31}, "notes_on_the_results": {"notes": ["Through its 3 As and 3 Se, Y1 shares edges with 12 Y, and corners with 6 Y (Y–As/Se–Y 180°). Through its 2 As and 3 Se, Y2 shares edges with 8 Y, and corners with 9 Y (Y–As/Se–Y 86 to 180°). That count leaves out Pt.", "The formation energy is relative to hcp Y (ferromagnetic in r²SCAN, unlike the real metal; the moments lower that metal by about 40 meV per Y atom), fcc Pt, black As (not its usual form) and trigonal Se.", "The magnetic order is undecided, since the lowest states are too close to rank with confidence. DFT often gives a metal weak moments that the real one lacks, so this one's may not be real.", "Its states at the Fermi level have no value with spin–orbit coupling, since the ground state and the further runs with it and without it don't all have the same net moment, which may or may not be the coupling's doing."]}, "run_times": {"relaxation_and_ground_state": ["The learned potential PET-MAD, first guess at the structure, which DFT may not use (16 atoms): 8 s on 4 vCPUs (Intel Xeon).", "r²SCAN single point, 3 runs (16 atoms): from 15 s (98 k-points, light settings) to 43 s (3×3×3 k-mesh, spin-polarised) on 4 vCPUs (Intel Xeon), summing to 78 s.", "r²SCAN single point, 11 runs: from 7 s to 50 s (both of those: 16 atoms, 108 k-points, spin-polarised, light settings) on 16 vCPUs, summing to 4.3 min.", "r²SCAN relaxation, 2 runs (16 atoms, 5×5×5 k-mesh, 4 steps): 16 s (spin-polarised) and 19 s on 16 vCPUs.", "r²SCAN single point with band energies (16 atoms, 8×8×8 k-mesh, bands at 65 k-points, spin-polarised): 39 s on 16 vCPUs (AMD EPYC).", "r²SCAN single point with density of states (16 atoms, 4×4×4 k-mesh, 8×8×8 k-mesh for the density of states, spin-polarised): 13 s on 16 vCPUs (AMD EPYC).", "r²SCAN+SOC single point with density of states (16 atoms, 4×4×4 k-mesh, 8×8×8 k-mesh for the density of states): 52 s on 16 vCPUs (AMD EPYC).", "Together these used 1.9 vCPU-hours."]}}